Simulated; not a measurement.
{"molecule": "Mn(iPr-amd)", "what": "The cross section and rate for the ionisation of (N,N'-diisopropylacetamidinato)manganese by electrons, with its polarisability, in the gas", "formula": "C8H17MnN2", "ligands": {"iPr-amd": "N,N'-diisopropylacetamidinato"}, "about": "Each species is calculated as one molecule in vacuum, in its lowest form found. Molecules are chosen to fill series, and some have never been made.", "series": ["The ions of M(iPr-amd), in the gas", "The ions of MnX, in the gas"], "method": {"structure": "The lowest form found of the neutral, a septet, from starts that the learned potential OrbMol-v2 proposed. It was relaxed in ωB97X-D3(BJ), in PySCF.", "cross_section": "The binary-encounter-Bethe (BEB) model of Kim and Rudd (Phys. Rev. A 50, 3954), a formula with no fitted constant, on the binding and kinetic energies of Hartree–Fock orbitals from PySCF 2.15.1. Those are in def2-TZVP. The level with the largest share (99%) of the orbital that ωB97X-D3(BJ)'s ion lacks is moved to ωB97M-V's vertical ionisation energy, as is any that lies above that, and the others keep Hartree–Fock's energies, which are often too deep. The rates depend strongly on those levels, so they're rougher than the peak. It's the total over all the ions that a collision gives, but leaves out excitation followed by autoionisation. Orbitals of like energies are listed together. Atoms beyond Ne have that basis uncontracted, and SBKJC core potentials, after Huo and Kim (Chem. Phys. Lett. 319, 576). Ionisation from those cores is left out.", "on_G₀W₀'s_levels": "The same sum, on ωB97X-D3(BJ)'s orbitals in that basis, with their binding energies from PySCF's G₀W₀ (density-fitted, by analytic continuation), and with no level moved. Each estimates a band of the photoelectron spectrum, without spin–orbit coupling, though beyond about 20 eV a real band often breaks up into satellites. Levels that DFT puts deeper than 40 eV only keep DFT's energies, and are marked so. A level's make-up is Löwdin's, in the free atoms' orbitals. Each spin has levels of its own, which only roughly stand for the ion's multiplets.", "dipole_and_polarisability": "ωB97M-V without its VV10 term, in PySCF, with all electrons in x2c-TZVPPall and diffuse functions. The polarisability is the electronic part alone, from the dipole in small static fields."}, "checks_against_measurements": ["On 1 measured peak cross section of a transition metal's compound, BEB on Hartree–Fock's levels is off by 0.30 Å² (2.0%), but that is too few to judge. BEB on G₀W₀'s levels is off by 9.7%.", "The rates, and the cross sections away from the peak, aren't checked.", "On 23 measured first photoelectron bands of transition metals' compounds (mostly closed shells), G₀W₀ is off by a mean of 0.25 eV (2.6%) and at most 0.7 eV, which passes the limit of 5% that was set beforehand. Their deeper levels aren't checked.", "On 16 measured polarisabilities (of hydrides, halides, three metallocenes and OsO4), ωB97M-V is off by a mean of 0.31 Å³ (3.6%), which passes the limit of 6% that was set beforehand, as do its trends. It had no case like this one, so this counts as unchecked."], "vertical_ionisation_energy_eV": {"ωB97M-V": 5.95, "PBE0-D3(BJ)": 6.03, "r²SCAN-D4": 6.11, "B2GP-PLYP-D3(BJ)": 5.99}, "Hartree–Fock_orbitals_[binding_eV,kinetic_eV,electrons]": [[6.4, 15.4, 1, "moved to the ionisation energy"], [8.4, 46.6, 2], [10.9, 65.4, 1], [11.2, 42.6, 1], [11.6, 41.9, 2], [12.0, 40.4, 1], [12.1, 36.3, 1], [12.9, 38.5, 2], [13.3, 32.5, 4], [13.6, 31.3, 1], [13.6, 37.3, 2], [13.8, 35.1, 1], [14.4, 31.8, 2], [14.5, 28.1, 4], [15.0, 30.3, 2], [15.3, 29.0, 1], [15.3, 32.7, 1], [15.6, 40.1, 1], [15.7, 27.3, 1], [15.7, 150.5, 1], [16.1, 110.4, 1], [16.2, 46.3, 1], [16.2, 157.4, 2], [16.3, 27.9, 2], [16.5, 47.1, 1], [16.6, 115.3, 1], [16.7, 26.9, 1], [17.0, 76.9, 1], [17.6, 33.1, 1], [17.9, 47.7, 1], [18.3, 30.4, 1], [18.4, 36.9, 1], [19.3, 37.2, 2], [20.9, 38.6, 2], [22.6, 39.6, 2], [25.2, 34.9, 4], [26.8, 37.1, 2], [27.1, 42.5, 2], [28.7, 37.6, 2], [31.5, 46.2, 2], [34.2, 48.2, 2], [59.5, 92.1, 3], [74.1, 94.7, 3], [98.5, 50.3, 1], [110.7, 51.2, 1], [305.8, 435.9, 16], [422.1, 601.8, 4]], "BEB_cross_section_Å²": {"8 eV": 0.729, "10 eV": 1.57, "12 eV": 2.41, "15 eV": 4.56, "20 eV": 10.1, "30 eV": 18.4, "50 eV": 25.6, "70 eV": 27.3, "100 eV": 26.8, "200 eV": 21.6, "500 eV": 12.9, "1000 eV": 7.88}, "its_peak": {"eV": 76, "Å²": 27.4}, "BEB_rate_coefficient_for_Maxwellian_electrons_m³_per_s": {"kT = 2 eV": {"value": 2e-15, "with_the_methods'_highest_and_lowest_ionisation_energies": [1.8e-15, 2e-15]}, "kT = 3 eV": {"value": 9.1e-15, "with_the_methods'_highest_and_lowest_ionisation_energies": [8.6e-15, 9.1e-15]}, "kT = 5 eV": {"value": 4.3e-14, "with_the_methods'_highest_and_lowest_ionisation_energies": [4.2e-14, 4.3e-14]}, "kT = 10 eV": {"value": 1.9e-13, "with_the_methods'_highest_and_lowest_ionisation_energies": [1.9e-13, 1.9e-13]}}, "on_G₀W₀'s_levels": {"G₀W₀_levels_[binding_eV,kinetic_eV,electrons,make-up]": [[6.2, 19.1, 1, "67% Mn 4s"], [7.7, 50.4, 2, "84% N 2p"], [9.2, 101.0, 1, "44% N 2p, 31% Mn 3d"], [10.1, 43.4, 1, "51% N 2p, 25% C 2p"], [10.5, 45.6, 1, "49% N 2p"], [10.5, 56.1, 1, "39% N 2p"], [10.9, 81.0, 1, "40% C 2p, 28% Mn 3d"], [11.2, 36.8, 1, "61% C 2p, 21% N 2p"], [11.7, 161.7, 1, "89% Mn 3d"], [11.9, 50.6, 1, "55% C 2p, 29% H 1s"], [12.1, 39.1, 1, "59% C 2p, 21% H 1s"], [12.1, 91.4, 1, "41% Mn 3d, 40% C 2p"], [12.2, 134.7, 2, "73% Mn 3d"], [12.4, 50.7, 1, "53% C 2p, 28% H 1s"], [12.5, 32.5, 3, "56% C 2p, 31% H 1s"], [12.5, 63.6, 2, "40% C 2p, 21% H 1s"], [12.8, 36.1, 1, "46% C 2p, 32% H 1s"], [12.8, 63.9, 1, "36% C 2p, 25% Mn 3d"], [13.1, 78.7, 1, "36% Mn 3d, 25% C 2p"], [13.6, 32.5, 4, "55% C 2p, 34% H 1s"], [13.7, 28.3, 2, "58% C 2p, 37% H 1s"], [14.1, 30.1, 3, "64% C 2p, 29% H 1s"], [14.3, 30.4, 1, "67% C 2p, 23% H 1s"], [14.7, 28.2, 1, "60% C 2p, 32% H 1s"], [14.7, 31.3, 1, "58% C 2p, 30% H 1s"], [15.2, 28.7, 6, "63% C 2p, 23% H 1s"], [16.1, 35.2, 2, "58% C 2p"], [16.7, 31.0, 2, "56% C 2p, 22% N 2p"], [17.3, 35.8, 2, "46% C 2p"], [18.7, 39.4, 2, "31% C 2p, 28% H 1s"], [20.1, 40.7, 2, "30% C 2s, 23% N 2p"], [22.3, 35.8, 4, "48% C 2s, 33% H 1s"], [23.4, 38.1, 2, "42% C 2s, 27% H 1s"], [23.4, 43.6, 2, "37% C 2s, 24% C 2p"], [24.9, 38.7, 2, "59% C 2s"], [26.7, 46.5, 2, "34% N 2s, 30% C 2s"], [28.8, 48.9, 2, "40% N 2s, 36% C 2s"], [54.8, 92.1, 3, "100% Mn 3p", "DFT's"], [61.4, 94.2, 3, "100% Mn 3p", "DFT's"], [87.7, 50.2, 1, "99% Mn 3s", "DFT's"], [93.9, 51.0, 1, "99% Mn 3s", "DFT's"], [279.9, 435.5, 16, "99% C 1s", "DFT's"], [391.3, 601.3, 4, "100% N 1s", "DFT's"]], "BEB_cross_section_Å²": {"8 eV": 0.563, "10 eV": 1.47, "12 eV": 2.57, "15 eV": 5.57, "20 eV": 12.2, "30 eV": 21.7, "50 eV": 29.5, "70 eV": 31.1, "100 eV": 30.4, "200 eV": 24.4, "500 eV": 14.5, "1000 eV": 8.87}, "its_peak": {"eV": 74, "Å²": 31.2}, "BEB_rate_coefficient_for_Maxwellian_electrons_m³_per_s": {"kT = 2 eV": 1.9e-15, "kT = 3 eV": 9.8e-15, "kT = 5 eV": 4.9e-14, "kT = 10 eV": 2.3e-13}, "agreement": "Its first level, at 6.23 eV, is 5% above ωB97M-V's vertical ionisation energy. Its peak is 14% above that on Hartree–Fock's levels, and its rate at kT = 3 eV is 8% above theirs."}, "in_ωB97M-V": {"dipole_moment_D": 3.04, "mean_polarisability_Å³": 24.9}, "atoms_in_ωB97X-D3(BJ)_Å": "Mn 0.000 0.000 0.000; C 1.723 -2.458 -2.180; C 2.139 -1.012 -2.443; C 1.650 -0.537 -3.816; N 1.605 -0.181 -1.378; C 2.077 1.018 -1.047; C 3.300 1.652 -1.668; N 1.355 1.625 -0.109; C 1.712 2.901 0.486; C 0.429 3.649 0.849; C 2.600 2.699 1.719; H 2.093 -2.796 -1.200; H 0.623 -2.543 -2.176; H 2.117 -3.134 -2.955; H 3.245 -0.979 -2.436; H 1.966 0.499 -4.016; H 0.548 -0.566 -3.851; H 2.040 -1.177 -4.625; H 3.988 2.008 -0.889; H 2.999 2.525 -2.268; H 3.839 0.956 -2.321; H 2.266 3.521 -0.243; H 0.651 4.626 1.306; H -0.162 3.059 1.570; H -0.192 3.812 -0.045; H 2.874 3.662 2.180; H 3.527 2.165 1.459; H 2.065 2.095 2.470", "run_times": ["ωB97X-D3(BJ) relaxations of a neutral species, with its vibrations, and its single points in four functionals and with spin–orbit coupling, and its ions at that structure, its Hartree–Fock orbitals and its dipole in small fields, in PySCF (28 atoms): 2,669 s on 16 vCPUs (AMD EPYC).", "ωB97X-D3(BJ) single points of a neutral and its cation, with the neutral's Hartree–Fock orbitals and G0W0 levels, in PySCF (28 atoms): 958 s on 16 vCPUs (Intel Xeon)."]}